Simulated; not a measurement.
{"formula": "AuRhSe2", "space_group": "R-3m", "property": "effective masses", "method": {"name": "r²SCAN without spin–orbit coupling or phonons, as the bare bands' conductivity masses, averaged over each edge's carriers at 300 K", "program": "The DFT code and BoltzTraP2 26.3.1", "known_error": "We have no test on the edges of a gap that may lie between d levels, whose masses depend strongly on the functional."}, "notes": ["A carrier's mass is the harmonic mean over directions.", "The distance to the next band is the least at one k-point, among the states within 0.1 eV of the edge.", "Spin–orbit coupling on its heavy atoms can change the masses markedly.", "Coordinates of k are in the reciprocal axes of the conventional cell.", "The remaining notes are on the crystal's structure and ground state.", "With spin–orbit coupling a gap in r²SCAN is usually too narrow, so it needn't be nearer the real one than the gap without."], "caution": "Some of these results are doubtful; see the notes after them.", "structure": {"cell": {"a": 3.721, "c": 21.993}, "sites": [["Au", "3a", 0, 0, 0], ["Rh", "3b", 0, 0, 0.5], ["Se", "6c", 0, 0, 0.11]], "relaxed_in": "r²SCAN", "starting_structure": "a calculated one from the Alexandria database"}, "values": {"electron_mass_mₑ": 0.3, "electron_masses_by_direction_mₑ": {"in the ab plane": 0.35, "along c": 0.22}, "electron_density_of_states_mass_mₑ": 0.99, "effective_density_of_conduction_states_at_300_K_per_cm3": 2.5e+19, "conduction_bottom_at": "near k = (0, 0.33, 0.85)", "distance_to_the_next_conduction_band_eV": 2.21, "hole_mass_mₑ": 0.97, "hole_masses_by_direction_mₑ": {"in the ab plane": 1.5, "along c": 0.57}, "hole_density_of_states_mass_mₑ": 3.4, "effective_density_of_valence_states_at_300_K_per_cm3": 1.6e+20, "valence_top_at": "near k = (0.12, 0, 1.27)", "distance_to_the_next_valence_band_eV": 0.0}, "ground_state": {"method": "r²SCAN", "program": "dft", "energy_above_hull_meV_per_atom": 15, "magnetic_order": "none"}, "notes_on_the_results": {"notes": ["HSE06 puts the valence top at zone-boundary point k = (0, 0, 1.5), so the holes' masses may differ from these.", "The gap of these bands, 0.35 eV, is well under HSE06's with spin–orbit coupling, 0.61, but HSE06 can overstate the gaps of such compounds, so either may be the nearer.", "The remaining notes are on the crystal's structure and ground state.", "In r²SCAN, a gap as narrow as this crystal's is often half the real one, or less."]}, "run_times": {"this_property": ["r²SCAN single point with band energies, 7 runs (4 atoms, 338 k-points): from 7 s (bands at 2 k-points) to 20 s (bands at 320 k-points) on 4 vCPUs (AMD EPYC), summing to 1.7 min.", "BoltzTraP2, band interpolation and Boltzmann transport (4 atoms, 3 bands, 665 irreducible k-points): 40 s on 4 vCPUs (AMD EPYC).", "Together these used 9.5 vCPU-minutes."]}}